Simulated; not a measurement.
{"material": "amorphous Hf₈₄Si₁₆ oxynitride with 33% N", "family": "amorphous high-κ oxides", "design": {"base": "Hf", "second": "Si", "second_percent": 16, "third": null, "third_percent": 0, "fourth": null, "fourth_percent": 0, "nitrogen": 33}, "nominal_atomic_percent": {"Hf": 30.92, "N": 20.85, "O": 42.34, "Si": 5.89}, "method": "One cell of this glass, which learned potentials quenched from the melt and DFT then relaxed. One cell's values scatter about the glass's. Springs kept the hot anions from pairing. So fast a quench leaves more disorder than a real glass has, and the composition may really crystallise or unmix. VASP then calculated the cells in r²SCAN+rVV10 at one k-point, without spin. A cell counts as relaxed if no force is over 0.15 eV/Å. A learned potential proposes how the ions follow a strain or a field, and directions in which it slides are pinned. That can leave one cell's modulus a fifth too high. The moduli are Voigt's averages, an upper bound. Neighbours are counted within 1.32 times the cation's usual distance to its three nearest anions, and their means are over the cations. The mean bond length averages each kind of bond's median. The formation energy is from the elements' crystals and molecules, whose runs had their own cutoff and k-meshes, with no correction. The electrons' responses are plain r²SCAN's. The spectrum is of independent electrons on a finer mesh, with the empty bands raised by HSE06's shift. Tauc's line is fitted where α is 30,000 to 200,000 per cm, and no gap is given where it ends well below the cells' lowest transitions. The index is at 633 nm, from ε∞ in a finite field, with that spectrum's dispersion.", "check_against_measurements": {"summary": "Against measurements on dense films and bulk glasses of oxides and oxynitrides, this method's mean error, and its root-mean-square error in a change, were: density 1% low and 5% (45 cases); Young's modulus 18% low and 21% (29 cases); index 1% high and 3% (34 cases); dielectric constant κ 3% low and 37% (76 cases); Tauc gap 13% low and 23% (31 cases, and 1 with no value). Over amorphous materials of all sorts, they were 1% high and 2% for 50 bond lengths, and 1% high and 13% for 53 coordination numbers. No formation energy or thermal conductivity was compared.", "properties": {"density": {"bar": "met", "least_change_taken_as_resolved": "12%"}, "Young's modulus": {"bar": "missed, with an error in a change of 21% (23% among films), against a bar of 11% and 64% for predicting no change", "least_change_taken_as_resolved": "26%"}, "refractive index": {"bar": "missed, with an error in a change of 4.1% among films, against a bar of 3.5% and 19% for predicting no change", "least_change_taken_as_resolved": "7%"}, "dielectric constant κ": {"bar": "missed, with an error in a change of 37% (45% among films), against a bar of 15% and 90% for predicting no change", "least_change_taken_as_resolved": "57%"}, "Tauc gap": {"bar": "missed, with an error in a change of 23%, against a bar of 9% and 39% for predicting no change", "least_change_taken_as_resolved": "26%"}, "mean bond length": {"bar": "missed, with an error in a change of 2.7% among films, against a bar of 2% and 22% for predicting no change", "least_change_taken_as_resolved": "4%"}, "mean coordination number": {"bar": "missed, with an error in a change of 13% (15% among films), against a bar of 10% and 69% for predicting no change", "least_change_taken_as_resolved": "17%"}}}, "atoms_in_the_cell": {"Hf": 32, "N": 22, "O": 43, "Si": 6}, "density_g_per_cm3": 8.894, "youngs_modulus_gpa": 170.83, "mean_coordination": 5.658, "mean_bond_length_angstrom": 2.07, "formation_energy_ev_per_atom": -2.903, "static_dielectric_constant": 18.87, "refractive_index": 2.267, "tauc_gap_ev": 3.778, "bulk_modulus_gpa": 155.284, "shear_modulus_gpa": 64.873, "electronic_dielectric_constant": 4.901, "hse06_gap_between_levels_at_gamma_ev": 3.988, "failures": [], "structure_from_the_learned_potential": {"cubic_cell_side_angstrom": 10.891, "positions_angstrom": {"Hf": [[8.806, 7.905, 0.859], [2.931, 1.855, 1.175], [1.429, 2.309, 5.418], [10.324, 2.583, 10.436], [8.301, 10.644, 9.722], [0.446, 5.353, 8.624], [2.608, 2.988, 8.708], [4.649, 4.717, 0.691], [4.02, 5.949, 8.614], [0.758, 5.708, 1.27], [4.224, 1.312, 6.51], [9.785, 10.347, 6.359], [8.265, 4.844, 10.838], [2.892, 7.977, 10.687], [7.518, 2.383, 4.669], [10.452, 4.968, 4.704], [0.183, 8.629, 9.066], [4.947, 0.249, 9.861], [0.257, 10.004, 1.065], [10.627, 8.168, 3.75], [5.998, 5.812, 5.933], [2.296, 10.476, 3.492], [4.336, 8.866, 7.072], [9.624, 2.865, 7.53], [2.469, 6.009, 5.808], [6.958, 2.197, 1.096], [6.659, 3.265, 8.63], [5.921, 8.136, 10.298], [5.234, 10.349, 2.098], [4.658, 3.674, 3.706], [10.33, 2.466, 2.48], [3.843, 6.931, 2.983]], "N": [[0.583, 3.229, 8.824], [3.595, 3.571, 1.998], [4.56, 9.489, 0.301], [7.67, 6.947, 6.786], [0.524, 9.752, 4.999], [4.235, 8.073, 8.896], [5.388, 5.806, 2.289], [6.388, 3.914, 10.783], [9.004, 9.274, 8.004], [8.666, 3.777, 9.144], [3.935, 5.548, 4.532], [6.831, 10.193, 3.499], [8.91, 3.161, 1.045], [6.786, 7.006, 4.245], [6.397, 2.655, 2.97], [2.369, 5.064, 7.633], [7.46, 0.057, 0.974], [7.872, 7.154, 9.845], [10.516, 7.268, 1.729], [1.518, 6.948, 9.55], [2.634, 6.603, 1.423], [9.755, 9.295, 10.539]], "O": [[0.947, 6.721, 4.593], [9.361, 3.299, 4.357], [0.84, 9.911, 7.577], [8.824, 1.133, 3.182], [9.334, 9.492, 2.403], [5.016, 1.248, 0.796], [10.504, 5.076, 10.589], [1.038, 1.464, 3.669], [3.113, 1.505, 10.041], [2.97, 10.473, 5.686], [6.71, 1.394, 9.57], [10.313, 0.919, 0.905], [0.998, 2.85, 0.911], [1.882, 0.212, 1.579], [7.712, 2.732, 6.873], [1.407, 4.236, 5.153], [9.53, 1.196, 9.023], [4.736, 6.493, 10.569], [10.571, 1.453, 6.304], [4.266, 10.726, 7.947], [1.527, 9.461, 10.446], [6.744, 8.067, 1.543], [10.278, 4.645, 6.76], [8.101, 0.329, 5.665], [10.056, 6.954, 8.237], [1.22, 9.03, 2.626], [3.882, 0.708, 2.929], [5.851, 1.048, 5.342], [6.508, 9.767, 9.26], [6.276, 4.019, 5.169], [2.415, 8.155, 6.437], [2.309, 1.746, 7.124], [4.72, 2.557, 7.945], [3.927, 8.994, 3.193], [5.98, 9.396, 6.047], [8.986, 8.827, 5.099], [8.068, 6.022, 1.746], [3.494, 2.494, 4.972], [0.099, 4.49, 2.767], [3.508, 4.353, 9.916], [9.305, 6.566, 4.432], [4.397, 6.797, 6.668], [5.756, 5.052, 7.958]], "Si": [[1.65, 9.573, 6.198], [8.115, 7.438, 5.217], [6.694, 10.515, 5.141], [6.784, 6.674, 2.557], [8.139, 10.673, 2.516], [8.479, 7.571, 8.206]]}}, "structure_relaxed_by_dft": {"cubic_cell_side_angstrom": 10.868, "positions_angstrom": {"Hf": [[8.777, 7.918, 0.877], [2.923, 1.846, 1.185], [1.427, 2.311, 5.4], [10.3, 2.558, 10.406], [8.283, 10.627, 9.68], [0.428, 5.345, 8.6], [2.585, 2.969, 8.693], [4.648, 4.702, 0.683], [4.009, 5.924, 8.6], [0.767, 5.682, 1.248], [4.209, 1.28, 6.511], [9.772, 10.339, 6.354], [8.264, 4.86, 10.798], [2.891, 7.959, 10.676], [7.52, 2.369, 4.666], [10.437, 4.977, 4.684], [0.175, 8.618, 9.044], [4.935, 0.282, 9.826], [0.261, 9.97, 1.066], [10.603, 8.156, 3.751], [5.943, 5.783, 5.898], [2.301, 10.447, 3.482], [4.309, 8.835, 7.049], [9.601, 2.875, 7.492], [2.461, 5.984, 5.808], [6.961, 2.192, 1.086], [6.647, 3.259, 8.605], [5.902, 8.126, 10.27], [5.234, 10.348, 2.083], [4.644, 3.622, 3.702], [10.317, 2.47, 2.479], [3.848, 6.919, 3.0]], "N": [[0.571, 3.22, 8.79], [3.586, 3.573, 1.996], [4.547, 9.496, 0.291], [7.632, 6.94, 6.778], [0.53, 9.756, 4.972], [4.243, 8.048, 8.878], [5.373, 5.787, 2.289], [6.394, 3.911, 10.747], [8.99, 9.258, 7.994], [8.651, 3.787, 9.101], [3.963, 5.522, 4.555], [6.822, 10.183, 3.503], [8.905, 3.163, 1.03], [6.763, 7.005, 4.238], [6.391, 2.628, 2.958], [2.369, 5.02, 7.618], [7.448, 0.028, 0.97], [7.852, 7.136, 9.831], [10.494, 7.257, 1.713], [1.513, 6.927, 9.536], [2.634, 6.586, 1.442], [9.724, 9.278, 10.518]], "O": [[0.952, 6.715, 4.575], [9.363, 3.29, 4.35], [0.825, 9.907, 7.559], [8.813, 1.136, 3.169], [9.328, 9.47, 2.418], [5.01, 1.252, 0.792], [10.477, 5.062, 10.554], [1.051, 1.472, 3.642], [3.097, 1.495, 10.029], [2.986, 10.424, 5.678], [6.721, 1.394, 9.564], [10.294, 0.909, 0.893], [0.996, 2.846, 0.911], [1.888, 0.191, 1.576], [7.685, 2.721, 6.85], [1.417, 4.236, 5.129], [9.51, 1.192, 8.968], [4.687, 6.499, 10.568], [10.554, 1.461, 6.274], [4.229, 10.676, 7.945], [1.507, 9.437, 10.412], [6.712, 8.061, 1.548], [10.262, 4.657, 6.727], [8.085, 0.343, 5.665], [10.031, 6.944, 8.218], [1.227, 8.997, 2.625], [3.875, 0.733, 2.921], [5.829, 1.05, 5.331], [6.485, 9.752, 9.234], [6.28, 4.004, 5.129], [2.369, 8.124, 6.448], [2.302, 1.736, 7.107], [4.725, 2.498, 7.967], [3.928, 8.987, 3.178], [5.967, 9.378, 6.048], [8.969, 8.823, 5.113], [8.052, 6.015, 1.747], [3.486, 2.471, 4.974], [0.106, 4.491, 2.753], [3.5, 4.336, 9.9], [9.276, 6.568, 4.429], [4.36, 6.779, 6.668], [5.732, 5.017, 7.908]], "Si": [[1.637, 9.556, 6.185], [8.084, 7.436, 5.219], [6.68, 10.497, 5.14], [6.764, 6.66, 2.555], [8.126, 10.646, 2.518], [8.451, 7.556, 8.187]]}}, "run_times": ["melt and quench on the learned potential PET-MAD-S 1.6 (with VASP's single points, to correct its pressure), 6 runs (98 to 103 atoms): 6,963 to 7,642 s each on 4 vCPUs (AMD EPYC).", "r²SCAN+rVV10 relaxation in VASP, 6 runs (98 to 103 atoms): 428 to 1,447 s each on 16 vCPUs (AMD EPYC).", "r²SCAN response to a field in VASP, 4 runs (98 to 103 atoms): 1,510 to 2,138 s each on 16 vCPUs (AMD EPYC).", "r²SCAN+rVV10 force constants in VASP, 4 runs (98 to 103 atoms): 530 to 796 s each on 16 vCPUs (AMD EPYC).", "r²SCAN+rVV10 elastic constants in VASP, 5 runs (98 to 103 atoms): 867 to 1,085 s each on 16 vCPUs (AMD EPYC).", "HSE06 levels in VASP, 4 runs (98 to 103 atoms): 226 to 596 s each on 16 vCPUs (AMD EPYC).", "r²SCAN optical spectrum in VASP, 4 runs (98 to 103 atoms): 541 to 882 s each on 16 vCPUs (AMD EPYC).", "r²SCAN+rVV10 elastic constants in VASP, with no result: 1,143 s on 16 vCPUs (AMD EPYC)."]}